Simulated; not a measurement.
{"formula": "LaCoSn3", "space_group": "Cmmm", "property": "Bader charges", "method": {"name": "r²SCAN, with Bader's analysis of the density", "program": "our DFT code", "known_error": "In our tests on over 100 crystals, our DFT code's and VASP's mean charges of an element differed by 0.01 e in the median, and by about 0.3 e at most, in perchlorates, where our DFT code's match a calculation with all the electrons."}, "notes": ["Sites are numbered by element in the order of the structure's list, and are given only where an element's atoms differ by 0.05 e or more.", "A Bader charge is not an oxidation state: in a salt it's usually smaller, and in an alloy it also counts how the atoms share the space.", "Our own script averages the atoms' charges, and gives any maximum of the density on a bond between two like atoms of a non-metal or metalloid to those atoms.", "Electrons between the atoms, as in an electride, count as an atom's unless the density has a maximum there.", "The values leave out spin–orbit coupling.", "The remaining notes are on the crystal's structure and ground state.", "r²SCAN puts the magnetic metals Cr, Fe and Co too low in energy beside many of their compounds, so one that has been made can seem unstable, most of all where that element is among its competing phases. r²SCAN puts grey tin, the reference for Sn, about 0.1 eV per atom too far below white tin, the metal (against the real difference in Mehl et al., arXiv:2010.07168). So a metal's formation energy can be about 0.1 eV too high for each Sn atom, as our fit to measured intermetallics also finds, with a wide scatter. That changes its energy above the hull only where elemental Sn is a competing phase.", "r²SCAN can give a metal moments that are too large, or that the real one lacks, and can choose the wrong order."], "caution": "The crystal's structure or ground state is in some doubt; see the notes after the results.", "structure": {"cell": {"a": 4.543, "b": 23.899, "c": 4.525}, "sites": [["La", "4i", 0, 0.169, 0], ["Co", "4j", 0, 0.3912, 0.5], ["Sn", "4i", 0, 0.4396, 0], ["Sn", "4j", 0, 0.0606, 0.5], ["Sn", "4j", 0, 0.2871, 0.5]], "relaxed_in": "r²SCAN", "starting_structure": "a calculated one from the Alexandria database"}, "values": {"mean_charges_e": {"La": 1.45, "Co": -0.53, "Sn": -0.31}, "charges_of_unlike_sites_e": {"Sn1": -0.07, "Sn2": -0.08, "Sn3": -0.76}, "mean_basin_volumes_Å3": {"La": 23.8, "Co": 16.6, "Sn": 27.5}}, "ground_state": {"method": "r²SCAN", "program": "our DFT code", "energy_above_hull_meV_per_atom": 23, "magnetic_order": "ferromagnetic", "kind_of_order_is_decided_in_this_method": false}, "notes_on_the_results": {"notes": ["The remaining notes are on the crystal's structure and ground state.", "Another structure of this formula, one built by analogy with a form of LaCoGe₃, in space group I4mm, lies 7 meV per atom below the crystal.", "The magnetic order is undecided, since the lowest states are too close to rank with confidence."]}, "run_times": {"this_property": ["Our DFT code, r²SCAN single point with Bader charges (10 atoms, 432 k-points, spin-polarised): 56 s on 16 vCPUs (Intel Xeon)."]}}